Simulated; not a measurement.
{"formula": "TlAsF6", "space_group": "R-3", "property": "spin–orbit splittings at the band edges", "method": {"name": "r²SCAN with spin–orbit coupling", "program": "dft", "known_error": "In our tests on 11 semiconductors with no atom heavier than tellurium, r²SCAN's split-off energies were typically 5% under the measured ones (in Carrier and Wei, arXiv:cond-mat/0403409), while its gaps are usually too narrow, and its spin splittings have had only one test against measurement (Sakano et al., arXiv:1205.3005)."}, "notes": ["The bands, and so the gap, were made self-consistent with spin–orbit coupling, with no atom moved.", "The crystal has an inversion, which with time reversal keeps every level twofold, so no band's spins are split.", "Coordinates of k are in the reciprocal axes of the conventional cell.", "The remaining notes are on the crystal's structure and ground state.", "Without spin–orbit coupling, the gap in r²SCAN of a halide of Tl or Pb is typically about 10% too narrow.", "With spin–orbit coupling a gap in r²SCAN is usually too narrow, so it needn't be nearer the real one than the gap without."], "values": {"r²SCAN_gap_without_the_coupling_eV": 5.45, "r²SCAN_gap_with_the_coupling_eV": 5.34, "valence_top_at": "near k = (0.18, 0.52, 0.53)", "conduction_bottom_at": "zone-boundary point k = (0.5, 0, 0.5)", "valence_spin_splitting_meV": 0, "valence_spin_splitting_coefficient_α_eV_Å": 0, "conduction_spin_splitting_meV": 0, "conduction_spin_splitting_coefficient_α_eV_Å": 0}, "structure": {"cell": {"a": 7.471, "c": 7.524}, "sites": [["Tl", "3a", 0, 0, 0], ["As", "3b", 0, 0, 0.5], ["F", "18f", 0.0585, 0.2118, 0.635]], "relaxed_in": "r²SCAN", "starting_structure": "a calculated one from the Materials Project"}, "ground_state": {"method": "r²SCAN", "program": "dft", "energy_above_hull_meV_per_atom": 0, "magnetic_order": "none"}, "notes_on_the_results": {"notes": ["Without the coupling, neither edge is a threefold level that lies clear of the other bands, so no split-off energy is given."]}, "run_times": {"this_property": ["r²SCAN+SOC single point with band energies (8 atoms, 81 k-points, with a search for the band edges over many further k-points): 10 s on 16 vCPUs (AMD EPYC)."]}}